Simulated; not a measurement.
{"formula": "Sr2InUO6", "space_group": "P2_1/c", "property": "band gap", "method": {"name": "HSE06, without phonons or spin–orbit coupling", "program": "dft", "known_error": "We have no test on such magnets, and in our tests on four magnetic dioxides of actinides HSE06 missed the measured gap by 0.3 eV on average."}, "notes": ["Spin–orbit coupling, which is left out, splits a partly filled f shell, and may change this gap markedly.", "Coordinates of k are in the reciprocal axes of the conventional cell.", "The remaining notes are on the crystal's structure and ground state.", "The ground state's moments on uranium are the spins alone, without the orbital moments that spin–orbit coupling brings. The real moments on uranium, and their order, may be quite different, or they may vanish.", "r²SCAN+U can choose the wrong magnetic order, or give one to a crystal that really has none."], "caution": "The crystal's structure or ground state is in some doubt; see the notes after the results.", "structure": {"cell": {"a": 5.883, "b": 5.985, "c": 10.207, "beta": 124.99}, "sites": [["Sr", "4e", 0.2388, 0.0417, 0.749], ["In", "2a", 0, 0, 0], ["U", "2d", 0.5, 0, 0.5], ["O", "4e", 0.1624, 0.2053, 0.4545], ["O", "4e", 0.2467, 0.7098, 0.4515], ["O", "4e", 0.3405, 0.0291, 0.2515]], "relaxed_in": "r²SCAN+U (U = 1 eV on uranium)", "starting_structure": "a calculated one from the Alexandria database"}, "values": {"band_gap_eV": 3.9, "gap_type": "direct", "valence_top_at": "zone-boundary point k = (0, 0.5, 0.5)", "conduction_bottom_at": "zone-boundary point k = (0, 0.5, 0.5)", "least_direct_gap_eV": 3.9, "band_gap_with_spin_orbit_eV": null, "sizes_of_the_largest_moments_within_atomic_spheres_μB": {"U": 0.88}}, "ground_state": {"method": "r²SCAN+U", "program": "dft", "energy_above_hull_meV_per_atom": 0, "band_gap_eV": 2.63, "band_gap_with_spin_orbit_eV": 2.4, "magnetic_order": "antiferromagnetic", "kind_of_order_is_decided_in_this_method": false}, "notes_on_the_results": {"notes": ["HSE06 with spin–orbit coupling isn't set up here for magnets. The change that the coupling makes in r²SCAN+U would leave a gap of 3.68 eV, but what it does to this partly filled shell there needn't hold in HSE06.", "The remaining notes are on the crystal's structure and ground state.", "The magnetic order is undecided, since the lowest states are too close to rank with confidence.", "The gap depends on the order: in r²SCAN+U and on the same k-points, another state, with a net moment of 1.0 μB per formula unit, has a gap that is 0.11 eV narrower."]}, "run_times": {"this_property": ["HSE06 single point with band energies, 2 runs (20 atoms, 24 k-points, bands at 4 k-points, spin-polarised): 6.1 to 10 min each on 16 vCPUs (Intel Xeon).", "PBEsol+U single point, 2 runs (20 atoms, 8 k-points, spin-polarised): 13 to 15 s each on 4 vCPUs (AMD EPYC).", "PBEsol+U search for the lowest filling of the orbitals (20 atoms, 8 k-points, spin-polarised, light settings): 25 s on 4 vCPUs (Intel Xeon).", "Together these used 4.4 vCPU-hours."]}}